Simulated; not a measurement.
{"material": "Rh(111) on MgF₂(101) (rutile structure)", "family": "metal films on oxides and halides", "design": {"metal": "Rh(111)", "substrate": "MgF2(101)"}, "interface": "Rh(111) on MgF₂(101) (rutile structure)", "metal_structure": "fcc", "model": "A clean film on a clean face, at 0 K. It is strained to a common cell with at least six of its atoms to a layer, and never to a smaller one or a multiple of that, even where the two lattices match, so it usually meets the face at many different sites. The work of adhesion is the work to part them, or twice the metal's surface energy if that is less. The contact angle follows from it by the Young–Dupré equation.", "method": "r²SCAN+rVV10 with PAW at 450 eV, in the DFT code. The learned potential PET-MAD searched for the face's reconstruction and the film's placing, and DFT relaxed the lowest that it found, with the ceramic's lower half held and the film's outer layers rigid. There is no dipole correction. Each material's crystal and surface energy, and an insulator's band edges, were calculated once beforehand, and aren't among this design's timed runs.", "check_against_measurements": {"summary": "The work of adhesion was compared with published wetting, mostly read at second hand (Harding 1970, Ogino 1973, Li 1992, Gladkikh 2015, and others). Nearly all is of liquid drops, whose works were divided by 0.78, the median ratio of the liquids' measured tensions to the calculated surface energies. On 46 pairs, changes were 0.73 J/m² off, against 0.84 for predicting none, but changes of substrate alone were no better than predicting none, and Fe, Co and Ni on silica came out about 1 J/m² too low. So the least change is supported only for a change of metal. A single contact angle, fitted to all pairs, does better, at 0.60. Pairs that reacted in the laboratory were left out, though some are allowed here, such as Ti on MgO. The angle was not scored, and the height and the barrier are unchecked. Three pairs that were found later, on Y₂O₃ and BaTiO₃, were missed by 0.4 to 0.6 J/m², and leave those figures nearly as they are. Only 16 of the listed crystals were compared, so the rest are unchecked, as are films of Sb, Bi and compounds.", "properties": {"work of adhesion": {"bar": "missed, with an error in a change of 0.73 J/m² where at most 0.45 was allowed, and 73% of signs right where 80% were needed", "least_change_taken_as_resolved": "0.8 J/m²"}}, "failed": {"a work of adhesion's change between two substrates": "an error in a change of 0.68 J/m², against a bar of 0.45 and 0.60 for predicting no change"}}, "work_of_adhesion_J_per_m2": 0.57, "work_to_part_J_per_m2": 0.57, "work_to_part_before_sides_relax_J_per_m2": 0.65, "work_to_part_by_PET_MAD_J_per_m2": 0.24, "given_back_as_sides_relax_J_per_m2": {"film": 0.01, "ceramic": 0.07}, "contact_angle_degrees": 142, "metal_surface_energy_J_per_m2": 2.67, "ceramic_surface_energy_mean_of_both_faces_J_per_m2": 1.01, "first_layer_above_highest_ceramic_atom_angstrom": 2.36, "first_layer_to_nearest_ceramic_atom": {"Rh–F": {"least_angstrom": 2.39, "mean_angstrom": 2.83, "film_atoms": 17, "film_atoms_near_the_least": 8, "near_means_within_angstrom": 0.35}, "Rh–Mg": {"least_angstrom": 3.14, "mean_angstrom": 3.42, "film_atoms": 17, "film_atoms_near_the_least": 10, "near_means_within_angstrom": 0.35}}, "in_the_top_angstrom_of_a_cell_of_the_bare_face": "2 F and 2 Mg", "area_angstrom2": 101.6, "film_principal_strains": [0.0242, -0.061], "angle_as_laid_between_film_shortest_in_plane_bond_and_face_shortest_repeat_degrees": 14.9, "k_mesh": [3, 3, 1], "electron_barrier_with_HSE06_edges_eV": 3.85, "ceramic_HSE06_gap_on_its_mesh_eV": 9.54, "barrier_range_over_the_middle_atoms_eV": 0.18, "barrier_definition": "The bulk's HSE06 conduction edge, lined up on the electrostatic potential at the slab's middle atoms, less the slab's r²SCAN+rVV10 Fermi level. The range is the span of those atoms' line-ups. That span is between single sites of a thin, relaxed slab, and isn't the mean's error. In 173 test designs the innermost atoms alone moved the mean by at most about 0.25 eV.", "bulk_HSE06_and_r2SCAN_edges_seconds_on_16_CPUs": 7, "structure_relaxed_by_PET_MAD": {"cell_angstrom": [[0.0, -9.209, 0.0], [11.033, -4.604, 0.0], [0.0, 0.0, 29.005]], "elements": ["F", "F", "F", "F", "F", "F", "F", "F", "Mg", "Mg", "Mg", "Mg", "Mg", "Mg", "Mg", "Mg", "F", "F", "F", "F", "F", "F", "F", "F", "F", "F", "F", "F", "F", "F", "F", "F", "Mg", "Mg", "Mg", "Mg", "Mg", "Mg", "Mg", "Mg", "F", "F", "F", "F", "F", "F", "F", "F", "F", "F", "F", "F", "F", "F", "F", "F", "Mg", "Mg", "Mg", "Mg", "Mg", "Mg", "Mg", "Mg", "F", "F", "F", "F", "F", "F", "F", "F", "F", "F", "F", "F", "F", "F", "F", "F", "Mg", "Mg", "Mg", "Mg", "Mg", "Mg", "Mg", "Mg", "F", "F", "F", "F", "F", "F", "F", "F", "Rh", "Rh", "Rh", "Rh", "Rh", "Rh", "Rh", "Rh", "Rh", "Rh", "Rh", "Rh", "Rh", "Rh", "Rh", "Rh", "Rh", "Rh", "Rh", "Rh", "Rh", "Rh", "Rh", "Rh", "Rh", "Rh", "Rh", "Rh", "Rh", "Rh", "Rh", "Rh", "Rh", "Rh", "Rh", "Rh", "Rh", "Rh", "Rh", "Rh", "Rh", "Rh", "Rh", "Rh", "Rh", "Rh", "Rh", "Rh", "Rh", "Rh", "Rh", "Rh", "Rh", "Rh", "Rh", "Rh", "Rh", "Rh", "Rh", "Rh", "Rh", "Rh", "Rh", "Rh", "Rh", "Rh", "Rh", "Rh"], "positions_angstrom": [[0.998, -5.987, 5.502], [0.998, -1.383, 5.502], [6.514, -5.987, 5.502], [6.514, -10.591, 5.502], [3.756, -5.523, 5.5], [3.756, -10.127, 5.5], [9.273, -5.523, 5.5], [9.273, -10.127, 5.5], [4.978, -6.774, 6.284], [4.978, -2.17, 6.284], [10.494, -6.774, 6.284], [10.494, -11.379, 6.284], [2.221, -9.343, 6.286], [2.221, -4.739, 6.286], [7.737, -9.343, 6.286], [7.737, -4.739, 6.286], [3.339, -7.807, 6.948], [3.339, -3.202, 6.948], [8.855, -7.807, 6.948], [8.855, -12.411, 6.948], [0.58, -8.308, 6.948], [0.58, -3.704, 6.948], [6.096, -8.308, 6.948], [6.096, -3.704, 6.948], [4.85, -6.0, 8.078], [4.85, -10.604, 8.078], [10.366, -6.0, 8.078], [10.366, -10.604, 8.078], [2.093, -5.511, 8.079], [2.093, -0.907, 8.079], [7.61, -5.511, 8.079], [7.61, -10.116, 8.079], [3.251, -6.935, 8.786], [3.251, -2.331, 8.786], [8.767, -6.935, 8.786], [8.767, -11.539, 8.786], [0.492, -9.181, 8.784], [0.492, -4.577, 8.784], [6.009, -9.181, 8.784], [6.009, -4.577, 8.784], [1.66, -7.815, 9.56], [1.66, -3.21, 9.56], [7.176, -7.815, 9.56], [7.176, -3.21, 9.56], [4.418, -8.3, 9.56], [4.418, -3.696, 9.56], [9.934, -8.3, 9.56], [9.934, -12.904, 9.56], [3.207, -6.027, 10.592], [3.208, -1.427, 10.592], [8.716, -6.022, 10.586], [8.723, -10.636, 10.588], [0.446, -5.489, 10.59], [0.45, -0.879, 10.586], [5.962, -5.478, 10.588], [5.964, -10.089, 10.588], [1.591, -6.901, 11.333], [1.585, -2.296, 11.329], [7.099, -6.895, 11.328], [7.11, -11.506, 11.327], [4.348, -9.216, 11.326], [4.346, -4.604, 11.329], [9.86, -9.227, 11.337], [9.867, -4.612, 11.326], [5.468, -7.767, 12.06], [5.497, -3.178, 12.077], [11.0, -7.794, 12.056], [11.01, -12.392, 12.078], [2.723, -8.347, 12.062], [2.729, -3.721, 12.069], [8.235, -8.334, 12.056], [8.256, -3.723, 12.08], [1.541, -6.046, 13.182], [1.539, -1.455, 13.182], [7.022, -6.02, 13.177], [7.044, -10.613, 13.151], [4.288, -5.447, 13.172], [4.304, -10.061, 13.188], [9.808, -5.513, 13.138], [9.78, -10.106, 13.198], [5.36, -6.943, 13.853], [5.429, -2.332, 13.858], [10.905, -6.986, 13.853], [10.934, -11.572, 13.878], [2.65, -9.166, 13.858], [2.64, -4.533, 13.865], [8.121, -9.132, 13.855], [8.184, -4.588, 13.855], [3.726, -7.697, 14.534], [3.86, -3.175, 14.552], [9.277, -7.759, 14.519], [9.426, -12.514, 14.578], [1.054, -8.392, 14.556], [1.014, -3.772, 14.518], [6.505, -8.328, 14.531], [6.676, -3.639, 14.569], [7.788, -14.993, 16.955], [7.12, -12.561, 16.903], [6.48, -10.122, 16.947], [5.879, -16.89, 16.958], [5.19, -14.459, 16.943], [10.397, -15.519, 16.965], [9.701, -13.09, 16.916], [9.101, -10.642, 16.945], [8.472, -17.414, 16.967], [12.981, -16.072, 16.954], [12.301, -13.63, 16.872], [11.701, -11.182, 16.991], [11.056, -17.963, 16.942], [4.528, -12.023, 16.918], [14.922, -14.191, 16.971], [14.298, -20.95, 16.88], [13.644, -18.514, 17.016], [7.308, -16.427, 19.154], [6.657, -13.991, 19.139], [5.978, -11.56, 19.095], [5.355, -9.12, 19.158], [4.716, -15.896, 19.101], [9.907, -16.962, 19.145], [9.254, -14.515, 19.132], [8.566, -12.095, 19.114], [7.957, -9.652, 19.126], [12.491, -17.508, 19.159], [11.855, -15.055, 19.103], [11.173, -12.634, 19.138], [10.551, -19.401, 19.133], [15.097, -18.058, 19.164], [14.437, -15.616, 19.136], [13.774, -13.182, 19.116], [13.166, -19.956, 19.14], [6.819, -17.867, 21.318], [6.17, -15.43, 21.318], [5.521, -12.992, 21.318], [4.872, -10.554, 21.318], [4.223, -8.117, 21.318], [9.415, -18.409, 21.318], [8.766, -15.971, 21.318], [8.117, -13.534, 21.318], [7.468, -11.096, 21.318], [12.011, -18.95, 21.318], [11.362, -16.513, 21.318], [10.713, -14.075, 21.318], [10.064, -11.638, 21.318], [14.607, -19.492, 21.318], [13.958, -17.055, 21.318], [13.309, -14.617, 21.318], [12.66, -12.18, 21.318], [7.684, -14.978, 23.505], [7.036, -12.541, 23.505], [6.386, -10.103, 23.505], [5.738, -16.874, 23.505], [5.088, -14.436, 23.505], [10.28, -15.52, 23.505], [9.631, -13.082, 23.505], [8.982, -10.645, 23.505], [8.333, -17.416, 23.505], [12.876, -16.061, 23.505], [12.227, -13.624, 23.505], [11.578, -11.186, 23.505], [10.929, -17.957, 23.505], [4.44, -11.999, 23.505], [14.823, -14.166, 23.505], [14.174, -20.937, 23.505], [13.525, -18.499, 23.505]]}, "structure_relaxed_by_DFT": {"cell_angstrom": [[0.0, -9.209, 0.0], [11.033, -4.604, 0.0], [0.0, 0.0, 29.005]], "elements": ["F", "F", "F", "F", "F", "F", "F", "F", "Mg", "Mg", "Mg", "Mg", "Mg", "Mg", "Mg", "Mg", "F", "F", "F", "F", "F", "F", "F", "F", "F", "F", "F", "F", "F", "F", "F", "F", "Mg", "Mg", "Mg", "Mg", "Mg", "Mg", "Mg", "Mg", "F", "F", "F", "F", "F", "F", "F", "F", "F", "F", "F", "F", "F", "F", "F", "F", "Mg", "Mg", "Mg", "Mg", "Mg", "Mg", "Mg", "Mg", "F", "F", "F", "F", "F", "F", "F", "F", "F", "F", "F", "F", "F", "F", "F", "F", "Mg", "Mg", "Mg", "Mg", "Mg", "Mg", "Mg", "Mg", "F", "F", "F", "F", "F", "F", "F", "F", "Rh", "Rh", "Rh", "Rh", "Rh", "Rh", "Rh", "Rh", "Rh", "Rh", "Rh", "Rh", "Rh", "Rh", "Rh", "Rh", "Rh", "Rh", "Rh", "Rh", "Rh", "Rh", "Rh", "Rh", "Rh", "Rh", "Rh", "Rh", "Rh", "Rh", "Rh", "Rh", "Rh", "Rh", "Rh", "Rh", "Rh", "Rh", "Rh", "Rh", "Rh", "Rh", "Rh", "Rh", "Rh", "Rh", "Rh", "Rh", "Rh", "Rh", "Rh", "Rh", "Rh", "Rh", "Rh", "Rh", "Rh", "Rh", "Rh", "Rh", "Rh", "Rh", "Rh", "Rh", "Rh", "Rh", "Rh", "Rh"], "positions_angstrom": [[0.998, -5.987, 5.502], [0.998, -1.383, 5.502], [6.514, -5.987, 5.502], [6.514, -10.591, 5.502], [3.756, -5.523, 5.5], [3.756, -10.127, 5.5], [9.273, -5.523, 5.5], [9.273, -10.127, 5.5], [4.978, -6.774, 6.284], [4.978, -2.17, 6.284], [10.494, -6.774, 6.284], [10.494, -11.379, 6.284], [2.221, -9.343, 6.286], [2.221, -4.739, 6.286], [7.737, -9.343, 6.286], [7.737, -4.739, 6.286], [3.339, -7.807, 6.948], [3.339, -3.202, 6.948], [8.855, -7.807, 6.948], [8.855, -12.411, 6.948], [0.58, -8.308, 6.948], [0.58, -3.704, 6.948], [6.096, -8.308, 6.948], [6.096, -3.704, 6.948], [4.85, -6.0, 8.078], [4.85, -10.604, 8.078], [10.366, -6.0, 8.078], [10.366, -10.604, 8.078], [2.093, -5.511, 8.079], [2.093, -0.907, 8.079], [7.61, -5.511, 8.079], [7.61, -10.116, 8.079], [3.251, -6.935, 8.786], [3.251, -2.331, 8.786], [8.767, -6.935, 8.786], [8.767, -11.539, 8.786], [0.492, -9.181, 8.784], [0.492, -4.577, 8.784], [6.009, -9.181, 8.784], [6.009, -4.577, 8.784], [1.66, -7.815, 9.56], [1.66, -3.21, 9.56], [7.176, -7.815, 9.56], [7.176, -3.21, 9.56], [4.418, -8.3, 9.56], [4.418, -3.696, 9.56], [9.934, -8.3, 9.56], [9.934, -12.904, 9.56], [3.202, -6.026, 10.578], [3.204, -1.428, 10.58], [8.711, -6.017, 10.571], [8.72, -10.635, 10.572], [0.442, -5.493, 10.578], [0.446, -0.882, 10.573], [5.959, -5.479, 10.574], [5.959, -10.095, 10.572], [1.591, -6.9, 11.342], [1.583, -2.296, 11.338], [7.1, -6.892, 11.334], [7.111, -11.507, 11.33], [4.347, -9.221, 11.329], [4.345, -4.607, 11.334], [9.86, -9.234, 11.345], [9.868, -4.616, 11.334], [5.461, -7.762, 12.037], [5.493, -3.178, 12.064], [10.991, -7.791, 12.044], [11.006, -12.394, 12.072], [2.716, -8.355, 12.046], [2.72, -3.732, 12.056], [8.23, -8.341, 12.04], [8.254, -3.726, 12.072], [1.536, -6.051, 13.166], [1.528, -1.453, 13.159], [7.01, -6.016, 13.153], [7.035, -10.614, 13.12], [4.281, -5.454, 13.148], [4.299, -10.062, 13.161], [9.792, -5.523, 13.12], [9.772, -10.124, 13.171], [5.348, -6.943, 13.834], [5.425, -2.326, 13.846], [10.888, -6.984, 13.849], [10.934, -11.577, 13.88], [2.644, -9.176, 13.845], [2.635, -4.541, 13.858], [8.109, -9.152, 13.84], [8.173, -4.597, 13.851], [3.714, -7.7, 14.522], [3.861, -3.174, 14.53], [9.265, -7.791, 14.506], [9.428, -12.54, 14.586], [1.053, -8.408, 14.559], [1.007, -3.767, 14.505], [6.494, -8.324, 14.503], [6.685, -3.616, 14.566], [7.804, -14.987, 16.958], [7.104, -12.559, 16.905], [6.49, -10.113, 16.943], [5.873, -16.891, 16.946], [5.195, -14.458, 16.954], [10.402, -15.508, 16.96], [9.708, -13.074, 16.911], [9.098, -10.631, 16.948], [8.468, -17.402, 16.94], [12.977, -16.07, 16.953], [12.312, -13.618, 16.901], [11.697, -11.171, 16.967], [11.051, -17.956, 16.943], [4.513, -12.023, 16.917], [14.934, -14.185, 16.969], [14.29, -20.95, 16.888], [13.641, -18.511, 16.991], [7.31, -16.424, 19.143], [6.662, -13.986, 19.129], [5.997, -11.55, 19.102], [5.36, -9.114, 19.144], [4.718, -15.888, 19.112], [9.911, -16.959, 19.139], [9.256, -14.516, 19.12], [8.589, -12.089, 19.116], [7.961, -9.647, 19.116], [12.503, -17.507, 19.148], [11.855, -15.06, 19.114], [11.192, -12.628, 19.126], [10.555, -19.401, 19.124], [15.1, -18.052, 19.146], [14.445, -15.611, 19.136], [13.79, -13.178, 19.109], [13.163, -19.95, 19.132], [6.816, -17.867, 21.3], [6.167, -15.429, 21.3], [5.518, -12.992, 21.3], [4.87, -10.554, 21.3], [4.22, -8.116, 21.3], [9.412, -18.408, 21.3], [8.763, -15.971, 21.3], [8.114, -13.533, 21.3], [7.465, -11.096, 21.3], [12.008, -18.95, 21.3], [11.359, -16.512, 21.3], [10.71, -14.075, 21.3], [10.061, -11.637, 21.3], [14.604, -19.492, 21.3], [13.955, -17.054, 21.3], [13.306, -14.617, 21.3], [12.657, -12.179, 21.3], [7.682, -14.978, 23.487], [7.033, -12.54, 23.487], [6.384, -10.103, 23.487], [5.735, -16.874, 23.487], [5.086, -14.436, 23.487], [10.278, -15.52, 23.487], [9.629, -13.082, 23.487], [8.98, -10.644, 23.487], [8.331, -17.415, 23.487], [12.874, -16.061, 23.487], [12.225, -13.624, 23.487], [11.576, -11.186, 23.487], [10.927, -17.957, 23.487], [4.437, -11.999, 23.487], [14.82, -14.165, 23.487], [14.172, -20.936, 23.487], [13.523, -18.499, 23.487]]}, "run_times": ["search of a film's placings with PET-MAD (164 atoms): 72 s on 16 vCPUs (AMD EPYC).", "r²SCAN+rVV10 relaxation of a slab, 5 runs (68 to 164 atoms): 33 to 397 s each on 16 vCPUs (AMD EPYC, Intel Xeon).", "r²SCAN+rVV10 levels of a slab (164 atoms): 162 s on 16 vCPUs (Intel Xeon)."]}